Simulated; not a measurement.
{"formula": "Co5InAl4", "space_group": "P4/mmm", "property": "altermagnetism and spin splitting", "method": {"name": "r²SCAN", "program": "dft", "known_error": "Its classing of a given order agreed with a second analysis for all 137 antiferromagnets in our tests, so it is as sure as the calculated order and structure."}, "notes": ["The remaining notes are on the crystal's structure and ground state.", "r²SCAN puts the magnetic metals Cr, Fe and Co too low in energy beside many of their compounds, so one that has been made can seem unstable, most of all where that element is among its competing phases.", "r²SCAN can give a metal moments that are too large, or that the real one lacks, and can choose the wrong order."], "caution": "The crystal's structure or ground state is in some doubt; see the notes after the results.", "structure": {"cell": {"a": 2.877, "c": 14.66}, "sites": [["Co", "1a", 0, 0, 0], ["Co", "2g", 0, 0, 0.19], ["Co", "2g", 0, 0, 0.38], ["In", "1d", 0.5, 0.5, 0.5], ["Al", "2h", 0.5, 0.5, 0.0955], ["Al", "2h", 0.5, 0.5, 0.2869]], "relaxed_in": "r²SCAN", "starting_structure": "a calculated one from the Alexandria database"}, "values": {"is_altermagnet": false, "largest_spin_moment_within_a_sphere_μB": 0.9}, "ground_state": {"method": "r²SCAN", "program": "dft", "energy_above_hull_meV_per_atom": 65, "magnetic_order": "antiferromagnetic"}, "notes_on_the_results": {"notes": ["In the calculated order, spins are opposed in all of the Co1–Co2 pairs at 2.79 Å and in all of the Co2–Co3 pairs at 2.79 Å. An element's sites are numbered as they come in the structure. The real crystal's pattern can be another.", "It isn't an altermagnet, since a translation takes one spin's atoms to the other's, which makes the two spins' bands the same at every k-point. None of the orders that were searched is one.", "The remaining notes are on the crystal's structure and ground state.", "In its magnetic order, a distortion strains the crystal by up to 1.2%, which is averaged out in the structure that is given."]}}